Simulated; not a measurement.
{"formula": "Na2BaNiH8", "space_group": "P-3m1", "property": "spin–orbit splittings at the band edges", "method": {"name": "r²SCAN with spin–orbit coupling", "program": "dft", "known_error": "In our tests on 11 semiconductors with no atom heavier than tellurium, r²SCAN's split-off energies were typically 5% under the measured ones (in Carrier and Wei, arXiv:cond-mat/0403409), while its gaps are usually too narrow, and its spin splittings have had only one test against measurement (Sakano et al., arXiv:1205.3005)."}, "notes": ["The bands, and so the gap, were made self-consistent with spin–orbit coupling, with no atom moved.", "The crystal has an inversion, which with time reversal keeps every level twofold, so no band's spins are split."], "structure": {"cell": {"a": 4.835, "c": 7.31}, "sites": [["Na", "2d", "1/3", "2/3", 0.369], ["Ba", "1a", 0, 0, 0], ["Ni", "1b", 0, 0, 0.5], ["H", "2d", "1/3", "2/3", 0.0735], ["H", "6i", 0.1436, 0.8564, 0.62]], "relaxed_in": "r²SCAN", "starting_structure": "a calculated one from the Alexandria database"}, "values": {"r²SCAN_gap_without_the_coupling_eV": 1.0, "r²SCAN_gap_with_the_coupling_eV": 1.0, "valence_top_at": "Γ", "conduction_bottom_at": "M", "valence_spin_splitting_meV": 0, "valence_spin_splitting_coefficient_α_eV_Å": 0, "conduction_spin_splitting_meV": 0, "conduction_spin_splitting_coefficient_α_eV_Å": 0}, "ground_state": {"method": "r²SCAN", "program": "dft", "energy_above_hull_meV_per_atom": 26, "magnetic_order": "none"}, "notes_on_the_results": {"notes": ["Without the coupling, neither edge is a threefold level that lies clear of the other bands, so no split-off energy is given.", "The remaining notes are on the crystal's structure and ground state.", "At its size, the gap in r²SCAN is typically 20 to 40% too narrow, by our tests, and can be under half the real one."]}, "run_times": {"this_property": ["r²SCAN+SOC single point with band energies (12 atoms, 144 k-points, with a search for the band edges over many further k-points): 7 s on 16 vCPUs (Intel Xeon)."]}}